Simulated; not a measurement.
{"formula": "K3NbO(PO4)2", "space_group": "P2_1/c", "property": "spin–orbit splittings at the band edges", "method": {"name": "r²SCAN with spin–orbit coupling", "program": "dft", "known_error": "In our tests on 11 semiconductors with no atom heavier than tellurium, r²SCAN's split-off energies were typically 5% under the measured ones (in Carrier and Wei, arXiv:cond-mat/0403409), while its gaps are usually too narrow, and its spin splittings have had only one test against measurement (Sakano et al., arXiv:1205.3005)."}, "notes": ["The bands, and so the gap, were made self-consistent with spin–orbit coupling, with no atom moved.", "The crystal has an inversion, which with time reversal keeps every level twofold, so no band's spins are split.", "The remaining notes are on the crystal's structure and ground state.", "In a wide-gap oxide of Ti, V, Nb, Ta, Mo or W, the gap in r²SCAN is typically 0 to 15% below the measured edge of absorption, by our tests."], "structure": {"cell": {"a": 5.215, "b": 17.612, "c": 9.772, "beta": 89.98}, "sites": [["K", "4e", 0.2418, 0.1374, 0.0742], ["K", "4e", 0.2484, 0.0733, 0.4564], ["K", "4e", 0.2521, 0.7037, 0.0418], ["Nb", "4e", 0.2315, 0.5897, 0.6861], ["P", "4e", 0.2574, 0.2123, 0.7629], ["P", "4e", 0.2681, 0.5386, 0.3307], ["O", "4e", 0.0049, 0.18, 0.8314], ["O", "4e", 0.0718, 0.0261, 0.8611], ["O", "4e", 0.2198, 0.5804, 0.8641], ["O", "4e", 0.2245, 0.571, 0.1901], ["O", "4e", 0.2525, 0.5969, 0.4472], ["O", "4e", 0.252, 0.2009, 0.6103], ["O", "4e", 0.2917, 0.2069, 0.3096], ["O", "4e", 0.4604, 0.4989, 0.66], ["O", "4e", 0.4766, 0.162, 0.8299]], "relaxed_in": "r²SCAN", "starting_structure": "a calculated one from the Materials Project"}, "values": {"r²SCAN_gap_without_the_coupling_eV": 3.5, "r²SCAN_gap_with_the_coupling_eV": 3.5, "valence_top_at": "Γ", "conduction_bottom_at": "Γ", "valence_spin_splitting_meV": 0, "valence_spin_splitting_coefficient_α_eV_Å": 0, "conduction_spin_splitting_meV": 0, "conduction_spin_splitting_coefficient_α_eV_Å": 0}, "ground_state": {"method": "r²SCAN", "program": "dft", "energy_above_hull_meV_per_atom": 0, "magnetic_order": "none"}, "notes_on_the_results": {"notes": ["Without the coupling, neither edge is a threefold level that lies clear of the other bands, so no split-off energy is given."]}, "run_times": {"this_property": ["r²SCAN+SOC single point with band energies (60 atoms, 12 k-points, with a search for the band edges over many further k-points): 45 s on 16 vCPUs (AMD EPYC)."]}}